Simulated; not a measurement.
{"formula": "CuInZrSe3", "space_group": "Cmcm", "property": "point defect", "of": {"defect": "Cu on In's site"}, "method": {"name": "r²SCAN supercell at one k-point, searched from several starting structures in PBEsol, corrected for its size, and set against HSE06's band edges", "program": "VASP 6.6.1, with our DFT code for the band edges and the permittivity, and pydefect 0.10.1 for the correction"}, "notes": ["Charges from +2 to −2 were calculated, in a supercell of 60 atoms whose images lie 10.1 Å apart. There, at one mean-value k-point, away from Γ, VASP relaxed 17 defect structures with PBEsol, and then, with r²SCAN, the best at each charge that the defect held. A relaxation stops, often at its first step in the second functional, once it is predicted to gain under 4 meV more in the first or 8 meV in the second, and that gain is counted. One that runs out of steps may have up to 50 meV left. The size correction (after Kumagai and Oba) uses a static permittivity of 40 to 75 by axis, from our DFT code's perturbation theory with r²SCAN. That functional gives this crystal a direct gap of only 0.44 eV, so the permittivity is a rough one, from a coarse k-mesh that avoids the points of high symmetry.", "Where Cu has a partly filled d or f shell, its levels are less sure, since r²SCAN misplaces such a shell.", "The remaining notes are on the crystal's structure and ground state.", "r²SCAN puts Cu's and Ag's filled d levels too high, so such a compound's gap is typically 0.6 to 1.1 eV too narrow, and can close."], "caution": "Some of these results are doubtful; see the notes after them.", "structure": {"cell": {"a": 3.845, "b": 14.425, "c": 10.137}, "sites": [["Cu", "4c", 0, 0.4647, 0.25], ["In", "4c", 0, 0.749, 0.25], ["Zr", "4a", 0, 0, 0], ["Se", "4c", 0, 0.0691, 0.25], ["Se", "8f", 0, 0.3716, 0.0532]], "relaxed_in": "r²SCAN", "starting_structure": "a calculated one from the Alexandria database"}, "values": {"host_band_gap_eV": 0.79, "stable_charges": [0], "transition_levels": [], "formation_energy_with_fermi_level_at_valence_band_top_eV": {"0": 0.26}, "formation_energy_with_fermi_level_in_mid_gap_eV": 0.26, "growth_for_these_energies": {"favours_the_defect": "most", "chemical_potentials_from_elements_at_0_K_eV": {"Cu": 0.0, "In": -0.49}, "in_equilibrium_with": ["the phases into which the crystal would decompose, in its place", "solid InSe from the Materials Project", "solid CuInSe₂ from the Materials Project"]}, "opposite_growth": {"chemical_potentials_from_elements_at_0_K_eV": {"Cu": 0.0, "In": -0.13}, "in_equilibrium_with": ["the phases into which the crystal would decompose, in its place", "elemental Cu", "solid Cu₇In₃ from the Materials Project"], "adds_to_formation_energy_eV": 0.36}}, "ground_state": {"method": "r²SCAN", "program": "our DFT code", "energy_above_hull_meV_per_atom": 51, "magnetic_order": "none"}, "notes_on_the_results": {"notes": ["Aligned by the mean electrostatic potential, HSE06's valence-band top lies 0.23 eV below r²SCAN's, and its conduction-band bottom 0.11 eV above r²SCAN's, whose gap is 0.44 eV with the supercell's settings. Unless it is said below, a deep level stays put while those edges move, so its depth changes by that edge's shift.", "The defect is neutral at every Fermi level, with no level in the gap.", "At a charge of 0, it has 4 Se at 2.40 to 2.69 Å, where In had 8 Se at 3.23 to 3.53 Å, 2 Cu at 3.66 Å and 2 In at 3.84 Å (of which 2 Cu are now 4.37 Å away, 2 In are now 4.96 Å away and 5 Se are now 4.64 to 5.49 Å away), and lies 3.2 Å off the site.", "These energies put the crystal 51 meV per atom above its competing phases of other formulas, so it is taken as level with them, which narrows the chemical potentials' range or fixes them.", "No growth is in equilibrium with so unstable a crystal. Its own atoms' chemical potentials are on average 0.05 eV higher than those that are used, and one element's may be many times that, which would shift the formation energies, but not the levels.", "At a charge of 0 it has moved so far that it is really an interstitial beside a vacancy. An electron that might trap itself beside it wasn't sought. Only the nearest neighbours are listed, so longer bonds may be left out."], "on_the_method": {"known_error": "This sort of defect wasn't checked systematically, but donors' levels deeper than 0.1 eV were 0.4 eV from measured ones on average, and anion vacancies' 0.6 eV; formation energies were 0.5 eV off for Schottky and Frenkel pairs, nearly all in halides, and a like calculation of neutral oxygen vacancies was 0.8 eV off."}}, "run_times": {"this_property": ["Our DFT code, r²SCAN single point, 2 runs (12 atoms): 12 s (48 k-points) and 21 s (144 k-points) on 4 vCPUs (AMD EPYC).", "Our DFT code, HSE06 single point with band energies (12 atoms, 81 k-points, bands at 4 k-points): 4.2 min on 16 vCPUs (AMD EPYC).", "Our DFT code, HSE06 single point (12 atoms, 81 k-points): 1.8 min on 16 vCPUs (AMD EPYC).", "Our DFT code, r²SCAN single point with band energies (12 atoms, 80 k-points, bands at 4 k-points): 17 s on 4 vCPUs (AMD EPYC).", "Our DFT code, r²SCAN DFPT permittivity and Born charges with their ground state (12 atoms, 48 k-points): 4.4 min on 16 vCPUs (AMD EPYC).", "Our DFT code, r²SCAN DFPT Γ-point phonons with their ground state (12 atoms, 48 k-points): 22 min on 16 vCPUs (AMD EPYC).", "pydefect, finite-size charge corrections, 14 runs: 2 to 3 s each on 4 vCPUs (AMD EPYC), summing to 37 s.", "Its runs, timed or not, include those on the perfect crystal, and any on an element, but not those behind its hull of competing phases."]}}